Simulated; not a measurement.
{"formula": "GaO", "space_group": "Immm", "property": "refractive index and optical absorption", "method": {"name": "r²SCAN by independent particles, moved to HSE06's gap, without excitons, local fields, phonons or spin–orbit coupling", "program": "dft", "known_error": "In our tests on 54 crystals with direct gaps over 1.2 eV, it missed the refractive index measured below the gap by 3% on average, while Abbe numbers were about a quarter too high, and absorption near the edge was often only half the measured."}, "notes": ["The onsets share the error of HSE06's gap. In our tests on 31 oxides and halides of Zn, Cd, Ga, In, Ge, Sn or Sb, HSE06's gap was nearly always narrower than the measured one, by 0.55 eV on average.", "Coordinates of k are in the reciprocal axes of the conventional cell.", "The remaining notes are on the crystal's structure and ground state.", "The crystal lies 73 meV per atom above another structure of this formula, one from our own calculations in space group Pbca.", "The gap in r²SCAN is typically 20 to 30% too narrow, by our tests."], "values": {"refractive_index_at_long_wavelengths": 2.05, "electronic_permittivity": 4.22, "refractive_index_at_589_nm": 2.13, "refractive_index_at_589_nm_by_polarisation": {"along a": 2.08, "along b": 2.06, "along c": 2.23}, "birefringence_at_long_wavelengths": 0.12, "birefringence_at_589_nm": 0.169, "abbe_number": 19, "onset_of_direct_absorption_at_1_per_μm_eV": 3.15, "onset_above_band_gap_eV": 0.04, "onset_of_direct_absorption_at_10_per_μm_eV": 4.91, "direct_absorption_at_589_nm_per_μm": 0, "efficiency_of_an_ideal_solar_cell_0.5_μm_thick_by_direct_absorption_percent": 3.0}, "structure": {"cell": {"a": 3.29, "b": 3.954, "c": 8.229}, "sites": [["Ga", "4i", 0, 0, 0.1472], ["O", "4j", 0.5, 0, 0.2734]], "relaxed_in": "r²SCAN", "starting_structure": "a calculated one from the Alexandria database"}, "ground_state": {"method": "r²SCAN", "program": "dft", "energy_above_hull_meV_per_atom": 73, "magnetic_order": "none"}, "notes_on_the_results": {"notes": ["Every transition is moved up by 0.71 eV, which makes the least direct gap 3.13 eV, as in HSE06. That is also its band gap, to within 0.02 eV.", "The transition across r²SCAN's least direct gap, at the zone-boundary point k = (0, 0, 1), is allowed: its Kane energy 2|p|²/m is 4.31 eV, as a mean over polarisations (0.00 along a, 0.00 along b and 13 along c).", "Some polarisation reaches 1 per μm at 3.13 eV, and at 4.88 eV all of them do, a spread of 1.75 eV. By axis, it is first reached at 4.88 eV along a, 4.43 eV along b and 3.13 eV along c.", "Up to 10 eV, the mean ε₂, smoothed, has peaks of 5.8 at 6.2 eV and 5.2 at 8.0 eV.", "Sunlight (AM1.5G) offers 1.3 mA/cm² above the band gap of 3.11 eV, of which a film 500 nm thick on a mirror, with no reflection at its front, absorbs 1.2. With only the radiative loss of a perfect absorber with that gap, a film's efficiency would be 3.0%."]}, "run_times": {"this_property": ["HSE06 single point with band energies (4 atoms, 243 k-points, bands at 2 k-points): 14 s on 16 vCPUs (AMD EPYC).", "r²SCAN single point with independent-particle optics, 2 runs (4 atoms, 320 k-points): 4 s (1 k-point for the optics, 7 empty bands) and 36 s (13 empty bands) on 4 vCPUs (AMD EPYC).", "Together these used 6.4 vCPU-minutes."]}}